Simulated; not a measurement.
{"formula": "Na3RhTi2S6", "space_group": "C2/m", "property": "magnetic ground state among collinear orders", "method": {"name": "r²SCAN", "program": "dft", "known_error": "On insulators without a U in our tests, it told rightly whether a magnet has a net moment or is an antiferromagnet in 124 of 135, missed measured ordered moments by 0.4 μB on average, and gave an order to 9 of 22 that really have none. Its competing phases and elements may have used any of our builds. Put on one zero, their energies agreed within 0.13 meV per atom in nine of ten, but about one magnetic run in fifty ended in another state."}, "notes": ["The moments are spins alone, and a site's is that within a sphere whose radius is about 0.4 of its atom's shortest bond."], "caution": "Some of these results are doubtful; see the notes after them.", "structure": {"cell": {"a": 13.331, "b": 10.73, "c": 6.154, "beta": 98.62}, "sites": [["Na", "2a", 0, 0, 0], ["Na", "2d", 0, 0.5, 0.5], ["Na", "4g", 0, 0.3305, 0], ["Na", "4h", 0, 0.1707, 0.5], ["Rh", "4i", 0.2485, 0, 0.759], ["Ti", "8j", 0.2491, 0.159, 0.2309], ["S", "4i", 0.1484, 0, 0.3982], ["S", "4i", 0.3604, 0, 0.1112], ["S", "8j", 0.1422, 0.1643, 0.875], ["S", "8j", 0.1528, 0.3385, 0.3776]], "relaxed_in": "r²SCAN", "starting_structure": "a calculated one from the Alexandria database"}, "values": {"magnetic_order": "ferromagnetic", "kind_of_order_is_decided_in_this_method": false, "net_moment_μB_per_formula_unit": 2.0, "magnetisation_T": 0.11, "site_moments_μB": {"Rh": 0.13, "Ti": 0.72}, "list_of_orders_from_another_structure_or_filling": [{"order": "parallel spins", "energy_meV_per_magnetic_atom": 0}, {"order": "spins opposed in none of the Ti–Ti pairs at 3.44 Å, none at 3.66 Å and all at 6.86 Å", "energy_meV_per_magnetic_atom": 0.7}, {"order": "spins opposed in none of the Ti–Ti pairs at 3.44 Å, half at 3.66 Å and half at 6.86 Å", "energy_meV_per_magnetic_atom": 18.2}, {"order": "spins opposed in none of the Ti–Ti pairs at 3.44 Å, half at 3.66 Å and none at 6.86 Å", "energy_meV_per_magnetic_atom": 18.2}, {"order": "spins opposed in all of the Ti–Ti pairs at 3.44 Å, none at 3.66 Å and all at 6.86 Å", "energy_meV_per_magnetic_atom": 34}]}, "ground_state": {"method": "r²SCAN", "program": "dft", "energy_above_hull_meV_per_atom": 30}, "notes_on_the_results": {"notes": ["By their coarse meshes of k-points, the list's energies can be several meV off.", "The runs in the list of orders had another structure, spin state or filling of the orbitals than the ground state, so their energies don't measure the coupling of its spins.", "The crystal's relaxation began in space group C2/m with 12 atoms in the primitive cell, and didn't keep that symmetry.", "The magnetic order is undecided, since an order that lay near or below parallel spins in rougher runs has no final run on this structure. The values are for the lowest that has one.", "This is the lowest state found from 14 collinear starts. The list's distances and energies, per Ti, are from rougher runs with fewer k-points, on the structure to which parallel spins first relaxed. With the two compared states relaxed and with the full k-points, the best other state of short period (spins opposed in none of the pairs at 3.44 Å, half at 3.66 Å and none at 6.86 Å) lies 6.8 meV per Ti higher. An order that turns over less often, as with two layers up and two down, or unevenly, as with one spin in four, lies closer to parallel spins, at +4.0 meV per Ti with the full k-points, but isn't counted as the best other state. The list leaves out further states, from +18.9 up.", "Parallel spins gain 43 meV per Ti by a distortion that changes the crystal's symmetry, to which an opposed order led.", "Another order, which lay 0.7 meV per Ti above parallel spins in the rougher runs, has no final run on this state's structure. So their lead may be smaller.", "Calculated moments can open a gap as narrow as this crystal's in one that is really a metal, as r²SCAN's do in TaSe₂, though a real gap may also be wider."]}}